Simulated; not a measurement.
{"formula": "Ca4PCl5", "space_group": "C2/m", "property": "relaxed structure and formation energy", "method": {"name": "r²SCAN+rVV10", "program": "dft"}, "notes": ["A learned potential took the relaxation's first steps, and DFT finished it. No distortion of lower symmetry was looked for, except any that an order of spins or orbitals brings, so the crystal may be unstable against one.", "The hull is built from a list of measured and predicted phases of these elements, in the same method. Most of those were relaxed by a learned potential and then loosely by DFT, which in a few left the potential's cell as it was.", "A label such as Ca1 counts that element's sites, in the structure's order.", "The formation energy is relative to fcc Ca, black P (measured enthalpies usually start from red P or else from white P, which lies higher) and Cl₂ molecules.", "Our list of phases has no other structure of this formula, so none was compared.", "The gap of a halide in r²SCAN+rVV10 is typically 25 to 35% too narrow, by our tests."], "structure": {"cell": {"a": 17.398, "b": 4.083, "c": 7.892, "beta": 107.23}, "sites": [["Ca", "4i", 0.1682, 0, 0.1199], ["Ca", "4i", 0.4976, 0, 0.7549], ["P", "2a", 0, 0, 0], ["Cl", "2c", 0, 0, 0.5], ["Cl", "4i", 0.3312, 0, 0.132], ["Cl", "4i", 0.3303, 0, 0.6511]], "relaxed_in": "r²SCAN+rVV10", "before_relaxation": {"source": "a calculated one from the Alexandria database", "space_group": "C2/m", "cell": {"a": 17.633, "b": 4.125, "c": 8.077, "beta": 105.64}, "sites": [["Ca", "4i", 0.1655, 0, 0.1125], ["Ca", "4i", 0.4995, 0, 0.7592], ["P", "2a", 0, 0, 0], ["Cl", "2c", 0, 0, 0.5], ["Cl", "4i", 0.33, 0, 0.1302], ["Cl", "4i", 0.3345, 0, 0.6647]]}}, "values": {"formation_energy_eV_per_atom": -2.479, "energy_above_hull_meV_per_atom": 19, "cohesive_energy_eV_per_atom": 4.38, "band_gap_eV": 2.19, "gap_is_direct": false, "least_direct_gap_eV": 2.22, "density_g_per_cm3": 2.29, "volume_Å3_per_atom": 26.77, "magnetic_order": "none", "dimensions_of_bonding": 3, "is_polar": false, "nearest_neighbours_Å": {"Ca–Cl": 2.72, "Ca–P": 2.8}, "neighbours": {"Ca1": "5 Cl (2 at 2.72, 1 at 2.81 and 2 at 2.85 Å) and 1 P at 2.80 Å [CaCl₅P octahedron, angles 79 to 100°]", "Ca2": "4 Cl (1 at 2.78, 1 at 2.84 and 2 at 2.87 Å) and 2 P at 2.80 Å [CaCl₄P₂ octahedron]", "P": "6 Ca at 2.80 Å", "Cl1": "4 Ca at 2.87 Å", "Cl2": "4 Ca (1 at 2.81, 1 at 2.84 and 2 at 2.85 Å)", "Cl3": "3 Ca (2 at 2.72 and 1 at 2.78 Å)"}, "shortest_distances_of_other_pairs_Å": {"Ca–Ca": 3.85}, "lowest_mixture_of_other_formulas": [{"formula": "Ca3PCl3", "space_group": "Pm-3m", "share_of_atoms": 0.7, "formation_energy_eV_per_atom": -2.365, "structure_is_from": "the Materials Project"}, {"formula": "CaCl2", "space_group": "Pbca", "share_of_atoms": 0.3, "formation_energy_eV_per_atom": -2.808, "structure_is_by_analogy": true}], "energy_above_that_mixture_meV_per_atom": 19}, "notes_on_the_results": {"notes": ["Through its 1 P and 5 Cl, Ca1 shares edges with 8 Ca, and corners with 2 Ca (Ca–P/Cl–Ca 164 to 180°). Through its 2 P and 4 Cl, Ca2 shares edges with 8 Ca, and corners with 5 Ca (Ca–Cl/P–Ca 164 to 180°).", "The CaCl₂ in the mixture lies 10 meV per atom below a measured form, which is in space group Pnnm (COD 1011280).", "The relaxed crystal is itself among the listed phases, one from Alexandria.", "No moments survive from a start with parallel spins.", "The band gap is indirect, from Γ to the zone-boundary point k = (1, 0, 0). The least direct gap lies at the zone-boundary point k = (1, 0, 0). Here k is in the reciprocal axes of the conventional cell."], "on_the_method": {"known_error": "On compounds with a large volume per atom in our tests, it missed measured formation enthalpies by 0.06 eV per atom and volumes by 1.7% on average. Its competing phases and elements may have used any of our builds. Put on one zero, their energies agreed within 0.13 meV per atom in nine of ten, but about one magnetic run in fifty ended in another state."}}, "run_times": {"relaxation_and_ground_state": ["The learned potential PET-MAD, first guess at the structure, which DFT may not use (10 atoms): 11 s on 4 vCPUs (Intel Xeon).", "r²SCAN+rVV10 single point (10 atoms, 36 k-points, spin-polarised): 15 s on 4 vCPUs (Intel Xeon).", "r²SCAN+rVV10 single point (10 atoms, 160 k-points): 12 s on 16 vCPUs (Intel Xeon).", "r²SCAN+rVV10 relaxation (10 atoms, 36 k-points, 5 steps): 5 s on 16 vCPUs (AMD EPYC).", "r²SCAN+rVV10 single point with band energies (10 atoms, 36 k-points, bands at 85 k-points): 9 s on 16 vCPUs (Intel Xeon).", "r²SCAN+rVV10 single point with band energies (10 atoms, 36 k-points, bands at 10 k-points): 5 s on 4 vCPUs (AMD EPYC).", "Together these used 9.0 vCPU-minutes."]}}